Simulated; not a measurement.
{"formula": "BaCrF4", "space_group": "I4/mcm", "property": "magnetocrystalline anisotropy and orbital moments", "method": {"name": "r²SCAN with spin–orbit coupling, in the projected form, by second variation, without the spins' canting", "program": "dft", "known_error": "Our tests hardly cover such a crystal, and so don't give its error. r²SCAN has no unique form for spins that can tilt. On 60 random magnets with small cells, in the DFT code but with older PAW data and coarser k-meshes, the spin–orbit part in its multicollinear form, which we trust less, differed from the projected form's by a median of 21%, and had the other sign for 6."}, "notes": ["These values belong to the calculated collinear order, which may well not be the real one, and another order would have others.", "The anisotropy is for 0 K, and includes the dipolar energy. We haven't tested the orbital moments against measurements.", "The remaining notes are on the crystal's structure and ground state.", "In our tests on five chlorides and bromides, the gap in r²SCAN with a U was up to 1.5 eV too narrow. We have tested no fluoride, whose gap may be several eV too narrow.", "r²SCAN+U can choose the wrong magnetic order, or give one to a crystal that really has none."], "caution": "Some of these results are doubtful; see the notes after them.", "structure": {"cell": {"a": 6.016, "c": 11.216}, "sites": [["Ba", "4a", 0, 0, 0.25], ["Cr", "4d", 0, 0.5, 0], ["F", "16l", 0.1654, 0.6654, 0.122]], "relaxed_in": "r²SCAN+U (U = 1 eV on Cr)", "starting_structure": "a guess, made by putting other elements into another crystal's structure, and relaxing or resizing it with learned potentials"}, "values": {"anisotropy_constant_MJ_per_m3": -0.34, "anisotropy_energy_meV_per_magnetic_atom": -0.22, "easy_plane_at_right_angles_to": "c", "direction_is_clear_of_the_known_error": null, "field_that_turns_it_out_of_the_plane_T": 1.9, "spin_magnetisation_T": 0.46, "orbital_moments_μB": {"spins along c": {"Cr": -0.01}, "spins along a": {"Cr": -0.02}}}, "ground_state": {"method": "r²SCAN+U", "program": "dft", "energy_above_hull_meV_per_atom": 50, "magnetic_order": "ferromagnetic", "kind_of_order_is_decided_in_this_method": false}, "notes_on_the_results": {"notes": ["These values may be far off, even in sign, since it is an insulator whose Cr has 4 of one spin's d orbitals, and none of the other's, over 80% full.", "Spin–orbit coupling is added to the collinear state by second variation. In r²SCAN the spin moments within atomic spheres are Cr 3.02 μB. This calculation leaves out the U, so its moments and gap differ from the ground state's. Without spin–orbit coupling, and on a rough k-mesh, the gap is about 2.7 eV.", "The spins come out lying in the plane at right angles to c. Along c they cost 0.216 meV per magnetic atom more, so K = −0.341 MJ/m³. In our tests on insulators semilocal functionals have missed by as much as this K, so which direction is easiest is in some doubt.", "In meV per magnetic atom, the energy along a less that along c is made of −0.198 from spin–orbit coupling in second variation and −0.018 from the dipolar fields between the atoms (without a sample's shape). Half the change in each element's spin–orbit energy is Ba −0.002, Cr −0.200, F +0.003. That splits what two elements cause together equally between them, and would add up to the first part if second order were exact.", "Orbital moments are means over a site's atoms, projected on orthogonalised (Löwdin) atomic orbitals, in second variation, and positive where parallel to the atom's spin.", "As a magnet it has no easy axis, and so no magnetic hardness.", "The dipolar part is summed over the spin density of the run without spin–orbit coupling. It leaves out each atom's field on itself, taking an atom to be all the points that lie nearest to it. With touching spheres as the atoms, it would be −0.041 meV per magnetic atom, in place of −0.018.", "In its projected form, r²SCAN sees the spin density only along the direction that is being tested, so a tilt of the spins away from that direction has no exchange field. Symmetry lets the spins cant when they lie along some of these directions. The projected form leaves out the energy of that canting, which can exceed the whole anisotropy, and reverse its sign. Second variation in the multicollinear form, which includes canting but can also give an ion a false anisotropy, above all one of spin ½, would make the whole energy along a less that along c −0.181 meV per magnetic atom, in place of −0.216.", "The finest k-mesh has 600 points, with a smearing of 0.05 eV. The directions are compared by their free energies at that smearing. The PAW data and the cutoff, of 627 eV, are the defaults of the DFT code.", "The remaining notes are on the crystal's structure and ground state.", "The lowest calculated mixture of competing phases rests on the fitted energy of Cr, with which that metal's compounds are usually off by 0.1 eV for each of its atoms, and seldom by over 0.3. Alloys and other metal-rich compounds of Cr are left out in r²SCAN+U, and one of them might lower the mixture.", "The magnetic order is undecided, since the lowest states are too close to rank with confidence.", "The gap depends on the order: in r²SCAN+U and on the same k-points, another state, with opposed spins and no net moment, has a gap that is 0.21 eV wider."]}, "run_times": {"this_property": ["r²SCAN single point (12 atoms, 75 k-points, spin-polarised): 14 s on 4 vCPUs (Intel Xeon).", "NumPy and SciPy, dipolar sum over the spin density: 8 s on 4 vCPUs (Intel Xeon).", "r²SCAN single point with force-theorem magnetic anisotropy, continued from the converged state, 2 runs (12 atoms, 75 k-points, 600-point k-mesh for the non-self-consistent bands, spin-polarised): 92 s to 1.8 min each on 4 vCPUs (Intel Xeon).", "Together these used 15 vCPU-minutes."]}}